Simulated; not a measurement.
{"formula": "LaPd2In", "space_group": "P6_3/mmc", "property": "plasma frequency and Fermi velocity", "method": {"name": "r²SCAN", "program": "The DFT code and BoltzTraP2 26.3.1", "known_error": "In our tests on 28 metals, its plasma frequencies missed the measured ones by 13% in the median and were mostly too high, most of all in the magnets Fe and FeSn, at 1.7 and 2.6 times the measured."}, "notes": ["BoltzTraP2 interpolated the bands from 640 irreducible k-points. The sums over the Fermi surface are at 300 K, without spin–orbit coupling. The plasma frequency is Drude's, unscreened. All electrons are taken to have one mean free path λ, which isn't calculated. Correlations that make electrons heavier are left out."], "values": {"plasma_frequency_eV": 4.76, "rms_fermi_velocity_1e5_m_per_s": 6.24, "resistivity_times_mean_free_path_1e-16_ohm_m2": 14.2, "lowest_plasma_frequency_eV": 3.56, "highest_plasma_frequency_eV": 5.26, "resistivity_times_mean_free_path_along_best_axis_1e-16_ohm_m2": 11.9, "resistivity_times_mean_free_path_along_worst_axis_1e-16_ohm_m2": 22.8}, "structure": {"cell": {"a": 4.661, "c": 9.4}, "sites": [["La", "2c", "1/3", "2/3", 0.25], ["Pd", "4f", "1/3", "2/3", 0.5761], ["In", "2a", 0, 0, 0]], "relaxed_in": "r²SCAN", "starting_structure": "a measured one from the Crystallography Open Database"}, "ground_state": {"method": "r²SCAN", "program": "dft", "energy_above_hull_meV_per_atom": 0, "magnetic_order": "none"}, "notes_on_the_results": {"notes": ["The plasma frequency is 5.26 eV in the ab plane and 3.56 along c, with a root mean square of 4.76.", "The resistivity times λ is 11.9 × 10⁻¹⁶ Ω m² in the ab plane and 22.8 along c, with a harmonic mean of 14.2."]}, "run_times": {"this_property": ["r²SCAN single point with band energies, 2 runs (8 atoms, 405 k-points): 7 s (bands at 42 k-points) and 10 s (bands at 96 k-points) on 4 vCPUs (AMD EPYC).", "r²SCAN single point with band energies, 5 runs (8 atoms, 405 k-points): from 8 s (bands at 320 k-points) to 21 s (bands at 640 k-points) on 16 vCPUs (AMD EPYC), summing to 61 s.", "BoltzTraP2, band interpolation and Boltzmann transport, 4 runs (8 atoms, 6 bands): from 5 s (42 irreducible k-points) to 8 s (640 irreducible k-points) on 4 vCPUs (Intel Xeon), summing to 24 s.", "Together these used 19 vCPU-minutes."]}}